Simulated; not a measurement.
{"formula": "Rb2NaHoF6", "space_group": "Fm-3m", "property": "Bader charges", "method": {"name": "r²SCAN, with Bader's analysis of the density", "program": "our DFT code", "known_error": "In our tests on ten compounds of lanthanides with 4f in the core, our DFT code's charge on the lanthanide was 0.03 to 0.08 e higher than VASP's, and no other element's differed by more."}, "notes": ["A Bader charge is not an oxidation state: in a salt it's usually smaller, and in an alloy it also counts how the atoms share the space.", "Our own script averages the atoms' charges, and gives any maximum of the density on a bond between two like atoms of a non-metal or metalloid to those atoms.", "The remaining notes are on the crystal's structure and ground state.", "Ho is calculated as trivalent, with its 4f electrons held in the core, so their moment and levels are left out. Its PAW file is pslibrary's, regenerated with an added f projector that was set by agreement with VASP.", "The gap in r²SCAN is usually too narrow, but the 4f levels that are left out, above all Pr's and Tb's, can really lie inside a wide gap, and make the real one narrower still."], "values": {"mean_charges_e": {"Rb": 0.91, "Na": 0.9, "Ho": 2.31, "F": -0.84}, "mean_basin_volumes_Å3": {"Rb": 25.6, "Na": 7.7, "Ho": 12.5, "F": 16.5}}, "structure": {"cell": {"a": 8.804}, "sites": [["Rb", "8c", 0.25, 0.25, 0.25], ["Na", "4a", 0, 0, 0], ["Ho", "4b", 0.5, 0.5, 0.5], ["F", "24e", 0.2562, 0, 0]], "relaxed_in": "r²SCAN", "starting_structure": "a calculated one from the Materials Project"}, "ground_state": {"method": "r²SCAN", "program": "our DFT code", "energy_above_hull_meV_per_atom": 0, "magnetic_order_without_4f_moments": "none"}, "run_times": {"this_property": ["Our DFT code, r²SCAN single point with Bader charges (10 atoms, 6×6×6 k-mesh): 9 s on 4 vCPUs (AMD EPYC)."]}}